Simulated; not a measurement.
{"formula": "Ta6Fe5Ru", "space_group": "Cmmm", "property": "Mössbauer parameters", "of": {"nucleus": "99Ru"}, "method": {"name": "r²SCAN", "program": "dft", "known_error": "In our tests its isomer shifts missed 11 measured ones by 0.06 mm/s on average, of a range of 1.9."}, "notes": ["The parameters are for atoms at rest. Velocities are for the γ ray of 89.4 keV. The coupling is eQVzz, for the excited level's tabulated quadrupole moment Q of +231 mb (Stone, IAEA, INDC(NDS)-0833, 2021).", "The hyperfine field rests on the calculated magnetic order, leaves out its orbital and dipolar parts, which can be as large, and isn't given as a value. In our tests on two oxides, with parallel spins, it was 0.9 and 2.9 times the measured one.", "The isomer shift is against Ru metal, from the density at the nucleus by a straight line that is fitted to the measured shifts of 11 sites. Four of those are complex ions, which we calculated in salts of our own choice. We haven't compared this nucleus's calculated couplings with measured ones.", "Spin–orbit coupling is left out, which can move the gradients at and beside Ta. In our tests it moved some heavy elements' by next to nothing, and Bi's in Bi₂Se₃ by over half.", "The gradients are those of the magnetic state, whose order, uneven filling of the orbitals or slight distortion can give a site a gradient or an asymmetry that the structure's symmetry forbids.", "The remaining notes are on the crystal's structure and ground state.", "r²SCAN puts the magnetic metals Cr, Fe and Co too low in energy beside many of their compounds, so one that has been made can seem unstable, most of all where that element is among its competing phases.", "r²SCAN can give a metal moments that are too large, or that the real one lacks, and can choose the wrong order."], "structure": {"cell": {"a": 4.36, "b": 13.092, "c": 6.155}, "sites": [["Ta", "4k", 0, 0, 0.2446], ["Ta", "8n", 0, 0.3309, 0.2483], ["Fe", "2b", 0.5, 0, 0], ["Fe", "4i", 0, 0.1662, 0], ["Fe", "4j", 0, 0.1656, 0.5], ["Ru", "2c", 0.5, 0, 0.5]], "relaxed_in": "r²SCAN", "starting_structure": "a calculated one from the Alexandria database"}, "values": {"sites": {"Ru": {"isomer_shift_mm_per_s": 0.26, "quadrupole_coupling_mm_per_s": -0.12, "Vzz_1e21_V_per_m2": -1.49, "asymmetry": 0.57, "Vzz_axis": "along b", "contact_hyperfine_field_T": null}}}, "ground_state": {"method": "r²SCAN", "program": "dft", "energy_above_hull_meV_per_atom": 46, "magnetic_order": "ferromagnetic"}, "notes_on_the_results": {"notes": ["At Ru the calculation gives a contact hyperfine field of +18.5 T, counted as positive along the crystal's net spin moment.", "By Löwdin's projections, Ru's d orbitals hold 7.31 electrons, and dxy + dx²−y² − (dxz + dyz)/2 − dz² is 0.00, with z along the axis of Vzz. These counts move charge from anions to cations, so they compare only between sites with like neighbours, and to about 0.03 electron. A positive imbalance makes Vzz more positive, but uneven p orbitals, which aren't counted, often outweigh it."]}, "run_times": {"this_property": ["r²SCAN single point with electric field gradients, 2 runs (12 atoms, spin-polarised): 36 s (480 k-points) and 1.8 min (1,050 k-points) on 16 vCPUs.", "r²SCAN single point (12 atoms, 480 k-points, spin-polarised): 51 s on 16 vCPUs (Intel Xeon).", "Together these used 53 vCPU-minutes."]}}